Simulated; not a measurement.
{"material": "amorphous SiO₂/largely crystalline HfO₂ with an oxide layer of 75% Al and 25% Gd", "family": "dipole layers between amorphous silica and largely crystalline hafnia", "design": {"dopant": "Al", "codopant": "Gd", "share": 25}, "added_cations_1e14_per_cm2": {"Al": 5.44, "Gd": 1.81}, "method": "Learned potentials made this structure. NEP89 quenched the two films, and PET-MAD relaxed them, and then, with every mass set to 25 u, melted the middle of the stack at 5000 K, held it at 3200 K for 4.5 ps, cooled it to 1400 K in 9 ps and then to 100 K, and relaxed it. r²SCAN in VASP at 420 eV (PAW, Γ point, dipole correction) then relaxed it for up to 12 steps, towards 0.12 eV/Å. Atoms tagged 0 stayed where the potentials put them, and those tagged 2 moved as one body. A threshold shift is the vacuum step of a blank, which is the same stack with a layer of HfO₂, less this stack's. The learned potential is poor for open 4f shells, so it melted Y in place of Gd, and only the DFT relaxation tells the two apart. There Gd is trivalent, with its 4f electrons held in the core, so their levels are left out of the gap. Our DFT code has no PAW file of Eu, Gd or Yb with 4f in the core, so VASP calculated these cells. The undoped ones are our DFT code's.", "check_against_measurements": "This method missed its check: for six elements, differences between mean shifts were 0.32 V off, where 0.25 was allowed and predicting no change gives 0.44. That supports a large change's direction, and not its size. The other quantities are unchecked. Measured with Al alone, in other stacks: +40 mV for each 10¹⁴/cm² (Suarez-Segovia et al., IEEE Electron Device Letters), and +0.12 V for 0.56 nm of its oxide (Zheng et al., IEEE Transactions on Electron Devices, 2022). Measured with Gd alone, in other stacks: about −0.35 V from a cap of unknown dose, though +0.11 V without the gate's silicon overlayer (Caraveo-Frescas et al., Applied Physics Letters, 2012).", "limits": "There is no silicon channel, gate metal or fixed charge, and the layer was put at the interface by hand. The potentials have no explicit long-range electrostatics. PET-MAD's energies favour large dipoles more than r²SCAN's do, so it probably exaggerates differences between layers. The slab's free faces can set its gap. The melt's height is fixed by an assumed volume for each oxide, which the added thickness mostly repeats.", "note": "This is one small glass. Its step scatters from glass to glass by 0.6 to 1.2 V, depending on the layer, so only the mean of many is a prediction. A state's shares are of its weight inside VASP's PAW spheres, and another division would give other shares.", "zero_of_the_shifts": "The blank only adds HfO₂ to HfO₂, which should shift nothing, yet its vacuum step lies 0.26 ± 0.05 V from that of the stack with no layer, for an unknown cause. So the zero of these shifts is unsure by about that much, and those from the blank were mostly more negative than the measured ones. This layer's mean shift is negative from the blank and positive from the stack with no layer, so the calculation doesn't show which way it moves a threshold.", "threshold_shift_of_all_cells_V": {"mean": -0.094, "standard_error": 0.076, "cells": 127, "mean_from_the_stack_with_no_layer": 0.171}, "r2SCAN": {"vacuum_step_hafnia_less_silica_eV": -2.051, "slab_gap_eV": 3.679, "highest_filled_state_shares": {"O": 0.98, "Si": 0.0, "Hf": 0.0, "Gd": 0.02, "Al": 0.0}, "lowest_empty_state_shares": {"O": 0.14, "Si": 0.0, "Hf": 0.85, "Gd": 0.01, "Al": 0.01}, "threshold_shift_V": 0.589, "largest_force_left_eV_per_angstrom": 0.51, "dopants": {"Al": {"effective_coordination_number": 4.25, "oxygen_bond_angstrom": 1.815, "share_of_its_oxygens_on_Si": 0.39, "share_of_its_oxygens_on_Hf": 0.61}, "Gd": {"effective_coordination_number": 3.79, "oxygen_bond_angstrom": 2.25, "share_of_its_oxygens_on_Si": 0.7, "share_of_its_oxygens_on_Hf": 0.2}}, "Si_O_Si_bridges": 41, "oxygens_on_one_Si": 14, "O_O_bonds": 0}, "structure_from_the_learned_potentials": {"cell_angstrom": [10.5, 10.5, 29.0], "elements": "O Si O O O O O O O O O O O Si Si Si O O Si Si O O O O Si Si O Si Si O Si O Si O O O O Si O Si Si O O O Si O O O O O Si O O O O O O O Si O Si O Si O O Si Si Si Si O O O Hf O O Hf Hf O O O O O O O O O O O O Hf O O O Hf O Hf O O O O O O Hf O Hf O O Hf Hf Hf O O Hf O O O Hf Hf O O O O Hf O Hf Hf O Hf O Hf O Hf O O Hf Hf O O O Hf O O O Hf O O Gd Al O O O O Al O Gd O Al Al O O Al O Al O", "tags": "01100111000100001100110111110001100100111000001010010110000111100011001111121122222111212221111211212221112211212222112211212122112221122211121211111111111111111111", "positions_angstrom": [[9.02, 7.674, 6.224], [8.245, 7.777, 12.358], [3.549, 7.395, 10.562], [6.569, 7.898, 8.834], [5.704, 0.952, 7.876], [2.751, 9.272, 12.83], [7.331, 6.499, 12.751], [2.941, 1.682, 9.752], [7.184, 9.766, 6.286], [5.627, 4.313, 5.658], [6.888, 3.154, 7.543], [2.417, 1.288, 12.368], [9.786, 10.264, 6.184], [10.114, 6.482, 6.562], [3.222, 9.884, 6.504], [6.782, 3.162, 5.915], [7.613, 9.359, 12.641], [3.181, 0.571, 14.786], [4.653, 4.762, 6.924], [9.652, 3.538, 6.199], [5.734, 6.092, 10.556], [1.863, 5.246, 10.239], [3.261, 10.345, 8.056], [6.024, 2.546, 9.957], [4.772, 6.991, 11.508], [2.105, 6.865, 10.118], [0.318, 10.26, 12.726], [10.373, 4.193, 13.815], [9.175, 4.836, 8.821], [6.327, 1.685, 5.424], [5.993, 0.391, 6.352], [6.994, 10.01, 10.215], [1.735, 10.278, 12.017], [0.166, 2.249, 6.057], [3.303, 5.57, 6.499], [1.078, 7.484, 11.185], [5.41, 5.811, 7.89], [2.508, 6.942, 6.916], [1.785, 10.035, 10.428], [6.506, 2.212, 11.513], [7.761, 8.762, 9.52], [2.224, 7.022, 8.509], [3.272, 8.268, 6.424], [9.987, 6.098, 8.154], [8.67, 9.215, 6.715], [1.891, 0.118, 5.883], [8.446, 7.882, 10.715], [4.352, 3.371, 7.76], [5.682, 0.798, 12.002], [10.084, 5.055, 5.752], [0.534, 0.724, 6.586], [9.735, 4.502, 10.273], [1.067, 7.062, 6.205], [3.7, 3.462, 11.697], [8.014, 1.823, 11.951], [8.748, 9.251, 8.336], [8.274, 3.358, 5.343], [9.363, 3.619, 7.782], [5.638, 2.512, 8.349], [1.111, 2.941, 11.013], [6.325, 9.82, 11.689], [5.397, 8.495, 11.795], [0.67, 4.48, 10.974], [4.597, 10.316, 5.784], [0.81, 0.624, 8.216], [6.348, 6.304, 9.09], [2.646, 2.45, 11.14], [3.459, 9.512, 14.311], [2.168, 0.381, 9.106], [7.698, 5.417, 9.085], [6.176, 3.592, 12.433], [2.717, 8.307, 15.108], [0.117, 1.964, 17.294], [0.281, 8.786, 15.811], [7.225, 8.676, 19.994], [1.998, 0.812, 23.225], [1.864, 9.652, 19.24], [3.219, 3.501, 14.302], [3.747, 7.211, 23.656], [3.747, 10.018, 23.597], [7.246, 10.02, 23.605], [7.248, 1.962, 23.655], [3.747, 4.769, 23.602], [4.89, 1.306, 18.657], [0.939, 4.018, 17.624], [8.804, 2.823, 17.914], [8.987, 4.815, 21.649], [7.382, 0.716, 19.268], [8.996, 7.537, 21.841], [8.996, 0.815, 23.227], [5.496, 10.063, 21.643], [3.573, 5.777, 16.218], [9.555, 7.706, 13.245], [5.506, 10.1, 19.532], [8.508, 8.967, 17.684], [1.997, 6.063, 23.229], [8.603, 6.031, 18.676], [6.598, 7.18, 16.36], [8.986, 10.064, 21.643], [5.865, 0.906, 16.382], [7.245, 4.771, 23.61], [5.496, 4.815, 21.648], [5.498, 0.814, 23.228], [8.766, 4.221, 13.883], [7.159, 7.378, 18.336], [1.752, 8.037, 18.192], [3.747, 1.959, 23.655], [0.248, 3.4, 22.129], [3.552, 1.364, 16.966], [2.17, 3.459, 19.175], [1.995, 4.811, 21.646], [0.688, 5.089, 14.928], [3.749, 8.649, 22.126], [1.998, 2.284, 21.837], [5.497, 7.536, 21.843], [1.994, 10.06, 21.642], [5.482, 5.458, 16.372], [8.959, 4.279, 19.386], [0.245, 10.019, 23.594], [0.248, 7.211, 23.655], [3.968, 3.803, 20.004], [0.141, 8.904, 20.076], [0.248, 8.648, 22.125], [3.439, 3.368, 17.444], [7.247, 3.405, 22.132], [8.963, 9.89, 19.484], [7.249, 7.213, 23.657], [3.748, 3.4, 22.129], [0.238, 3.507, 20.01], [6.74, 2.062, 17.834], [0.249, 1.96, 23.654], [8.996, 6.065, 23.232], [5.5, 2.287, 21.843], [7.067, 3.668, 19.911], [6.309, 9.381, 15.935], [5.498, 6.064, 23.233], [8.997, 2.288, 21.841], [0.246, 4.769, 23.6], [8.04, 9.779, 15.155], [2.262, 4.344, 16.019], [6.133, 3.815, 17.299], [1.997, 7.534, 21.839], [3.733, 9.221, 19.969], [7.247, 8.654, 22.129], [5.041, 9.282, 14.466], [0.414, 2.639, 13.775], [1.044, 7.345, 13.33], [9.418, 9.691, 16.277], [9.718, 0.96, 15.861], [10.384, 0.298, 18.383], [1.752, 2.168, 15.965], [5.701, 6.015, 18.725], [7.213, 4.857, 13.358], [5.828, 4.812, 14.525], [9.076, 0.728, 13.495], [0.45, 5.039, 12.499], [5.519, 4.642, 19.808], [2.141, 2.005, 14.151], [2.641, 10.135, 17.268], [2.031, 1.581, 18.681], [1.818, 8.643, 16.578], [5.731, 9.023, 17.88], [4.478, 4.288, 13.087], [4.269, 6.043, 12.72]]}, "structure_after_r2SCAN": {"cell_angstrom": [10.5, 10.5, 29.0], "elements": "O Si O O O O O O O O O O O Si Si Si O O Si Si O O O O Si Si O Si Si O Si O Si O O O O Si O Si Si O O O Si O O O O O Si O O O O O O O Si O Si O Si O O Si Si Si Si O O O Hf O O Hf Hf O O O O O O O O O O O O Hf O O O Hf O Hf O O O O O O Hf O Hf O O Hf Hf Hf O O Hf O O O Hf Hf O O O O Hf O Hf Hf O Hf O Hf O Hf O O Hf Hf O O O Hf O O O Hf O O Gd Al O O O O Al O Gd O Al Al O O Al O Al O", "tags": "01100111000100001100110111110001100100111000001010010110000111100011001111121122222111212221111211212221112211212222112211212122112221122211121211111111111111111111", "positions_angstrom": [[9.02, 7.674, 6.224], [8.176, 7.767, 12.33], [3.534, 7.379, 10.568], [6.569, 7.898, 8.834], [5.704, 0.952, 7.876], [2.899, 9.367, 12.809], [7.251, 6.502, 12.744], [2.945, 1.681, 9.748], [7.184, 9.766, 6.286], [5.627, 4.313, 5.658], [6.888, 3.154, 7.543], [2.373, 1.329, 12.365], [9.786, 10.264, 6.184], [10.114, 6.482, 6.562], [3.222, 9.884, 6.504], [6.782, 3.162, 5.915], [7.572, 9.366, 12.58], [3.221, 0.686, 14.799], [4.653, 4.762, 6.924], [9.652, 3.538, 6.199], [5.723, 6.085, 10.55], [1.83, 5.269, 10.237], [3.261, 10.345, 8.056], [5.999, 2.561, 9.958], [4.765, 6.987, 11.501], [2.084, 6.884, 10.115], [0.408, 10.134, 12.799], [10.32, 4.222, 13.784], [9.175, 4.836, 8.821], [6.327, 1.685, 5.424], [5.993, 0.391, 6.352], [6.964, 10.028, 10.174], [1.792, 10.275, 12.024], [0.166, 2.249, 6.057], [3.303, 5.57, 6.499], [1.081, 7.539, 11.187], [5.41, 5.811, 7.89], [2.508, 6.942, 6.916], [1.784, 10.052, 10.437], [6.477, 2.223, 11.505], [7.747, 8.775, 9.505], [2.224, 7.022, 8.509], [3.272, 8.268, 6.424], [9.987, 6.098, 8.154], [8.67, 9.215, 6.715], [1.891, 0.118, 5.883], [8.417, 7.885, 10.701], [4.352, 3.371, 7.76], [5.642, 0.812, 11.966], [10.084, 5.055, 5.752], [0.534, 0.724, 6.586], [9.71, 4.495, 10.277], [1.067, 7.062, 6.205], [3.678, 3.476, 11.678], [7.983, 1.836, 11.949], [8.748, 9.251, 8.336], [8.274, 3.358, 5.343], [9.363, 3.619, 7.782], [5.638, 2.512, 8.349], [1.095, 2.95, 10.982], [6.283, 9.834, 11.639], [5.373, 8.501, 11.767], [0.646, 4.49, 10.962], [4.597, 10.316, 5.784], [0.81, 0.624, 8.216], [6.348, 6.304, 9.09], [2.628, 2.468, 11.115], [3.598, 9.644, 14.278], [2.168, 0.381, 9.106], [7.698, 5.417, 9.085], [6.131, 3.591, 12.446], [2.956, 8.419, 15.105], [0.116, 1.968, 17.256], [0.426, 8.491, 15.668], [7.247, 8.698, 19.814], [2.042, 0.816, 23.022], [1.875, 9.599, 19.148], [3.162, 3.58, 14.26], [3.791, 7.215, 23.454], [3.791, 10.022, 23.394], [7.29, 10.024, 23.402], [7.293, 1.965, 23.452], [3.792, 4.773, 23.399], [4.929, 1.206, 18.252], [0.907, 4.099, 17.534], [8.839, 2.882, 17.753], [9.032, 4.819, 21.446], [7.398, 0.741, 19.151], [9.04, 7.54, 21.638], [9.041, 0.818, 23.024], [5.54, 10.067, 21.44], [3.542, 5.861, 16.185], [9.484, 7.667, 13.208], [5.559, 10.091, 19.312], [8.643, 8.965, 17.541], [2.042, 6.067, 23.026], [8.666, 6.068, 18.53], [6.651, 7.108, 16.256], [9.03, 10.068, 21.44], [6.749, 0.902, 16.165], [7.289, 4.775, 23.408], [5.54, 4.819, 21.445], [5.543, 0.818, 23.026], [8.718, 4.246, 13.878], [7.222, 7.378, 18.189], [1.922, 7.961, 18.128], [3.791, 1.963, 23.452], [0.292, 3.404, 21.926], [3.326, 1.459, 16.954], [2.173, 3.624, 19.075], [2.039, 4.815, 21.444], [0.62, 5.138, 14.895], [3.793, 8.653, 21.923], [2.042, 2.288, 21.634], [5.542, 7.54, 21.641], [2.039, 10.064, 21.439], [5.437, 5.476, 16.393], [9.027, 4.34, 19.245], [0.289, 10.022, 23.392], [0.292, 7.215, 23.452], [4.025, 3.767, 19.83], [0.144, 8.825, 19.887], [0.292, 8.652, 21.922], [3.385, 3.464, 17.334], [7.292, 3.408, 21.929], [9.001, 9.907, 19.344], [7.293, 7.216, 23.454], [3.792, 3.404, 21.926], [0.256, 3.503, 19.858], [6.885, 2.085, 17.717], [0.293, 1.964, 23.451], [9.04, 6.069, 23.029], [5.544, 2.29, 21.64], [7.189, 3.672, 19.795], [6.56, 9.398, 15.777], [5.542, 6.068, 23.03], [9.042, 2.292, 21.638], [0.29, 4.773, 23.397], [8.299, 9.509, 14.926], [2.208, 4.451, 15.933], [5.993, 3.873, 17.544], [2.041, 7.538, 21.636], [3.792, 9.25, 19.787], [7.291, 8.657, 21.926], [5.198, 9.518, 14.395], [0.367, 2.666, 13.746], [0.994, 7.436, 13.374], [9.589, 9.476, 16.091], [9.889, 0.748, 15.894], [10.443, 0.477, 18.552], [1.669, 2.271, 15.894], [5.746, 6.11, 18.642], [7.159, 4.86, 13.359], [5.82, 4.773, 14.584], [9.077, 0.662, 13.444], [0.421, 5.042, 12.479], [5.601, 4.54, 19.48], [2.109, 2.079, 14.103], [2.369, 10.224, 17.195], [2.061, 1.725, 18.592], [1.948, 8.57, 16.509], [5.84, 9.054, 17.664], [4.442, 4.302, 13.065], [4.285, 6.049, 12.731]]}, "run_times": ["melt and quench of 2 cells with the learned potential PET-MAD, 64 runs (164 atoms): 2,095 to 5,584 s each on 4 vCPUs (AMD EPYC, Intel Xeon).", "r²SCAN relaxation in VASP, 128 runs (164 atoms): 663 to 18,390 s each on 16 vCPUs (AMD EPYC, Intel Xeon).", "HSE06 single point in VASP, 4 runs (164 atoms): 1,049 to 1,639 s each on 16 vCPUs (AMD EPYC, Intel Xeon)."]}